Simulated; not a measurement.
{"material": "amorphous Ba₂Nd₂O₅ on 4H-SiC", "family": "amorphous insulators on GaN and silicon carbide", "design": {"channel": "4H-SiC", "host": "Nd", "guest": "Ba", "share": 0.5, "nitrogen": 0}, "what": "one periodic stack of amorphous Ba₂Nd₂O₅ and 4H-SiC(0001), with two interfaces", "formula": "Ba18Nd18C120H24O57Si120", "method": "Quenched from the melt with the learned potential PET-MAD, and partly relaxed in r²SCAN (our DFT code) with the channel's inner planes held. The barriers use this stack's line-up, HSE06 edges for the channel, and dielectric-dependent PBE0 edges for the vibrating glass. The channel is two mirrored halves, whose backs are capped with hydrogen and face each other across a gap.", "check_against_measurements": {"summary": "Barriers for holes were compared with 18 photoemission values from three groups, mostly of simple oxides on GaN. A change of insulator within one group's values was 0.63 eV off, against 1.03 eV for predicting no change, but among the metal oxides alone it was hardly better than predicting no change. Barriers for electrons failed the same check (1.6 eV off, no better than no change), and oxynitrides, the interface's own dipole and the other properties are unchecked.", "properties": {"barrier for holes": {"bar": "missed, with an error in a change of 0.63 eV, where 0.5 was allowed and predicting no change gives 1.03", "least_change_taken_as_resolved": "0.65 eV"}}, "failed": {"barrier for electrons": "an error in a change of 1.63 eV, against a bar of 0.50 and 1.60 for predicting no change"}}, "known_limit": "Against 12 measured cases on GaN and SiC, ten of this method's conduction edges were within about 0.8 eV, as often high as low. MgO's was about 3 eV too low, and that of an oxide of Al and Ti 1.5 eV too high. So a change in the barrier for electrons between insulators was no better than predicting none. Where our DFT code holds a lanthanide's 4f shell in the core, it uses pslibrary's PAW files with an added f projector. That projector was set by agreement with VASP, so a repeat in VASP isn't wholly independent.", "caveats": ["The learned potential treated Nd as La. DFT has Nd with its 4f shell in the core, so the edges leave out any 4f levels.", "By our own rule, a cell is partly crystallised if its cations' strongest Bragg peak is over half a perfect crystal's. Glassy ones have 0.15 to 0.4 of it, and some lie between.", "The hybrid's gaps of these glasses can miss those of real films by about 2 eV either way. Silica's is 9.9 eV against a measured 8.9 (Afanas'ev and Stesmans, 2000), and MgO's barriers on GaN are 2.3 eV for holes and 0.1 for electrons, against a measured 1.2 and 2.8 (Supardan and colleagues, 2019)."], "quench_ps": 13.8, "partly_crystallised": false, "strongest_bragg_peak_of_the_cations": 0.344, "barriers_ev": {"electrons": -0.894, "holes": 1.887}, "r2scan_gap_at_one_k_point_ev": 1.5, "largest_force_left_ev_angstrom": 0.203, "structure_from_learned_potential": {"lattice_angstrom": [[9.228, 5.328, 0.0], [-9.228, 5.328, 0.0], [0.0, 0.0, 49.547]], "sites_fractional": [["Si", 0.0072, 0.5081, 0.555], ["Si", 0.1598, 0.8364, 0.5521], ["Si", 0.9928, 0.0004, 0.553], ["Si", 0.1704, 0.3371, 0.5551], ["Si", 0.3399, 0.6663, 0.5528], ["Si", 0.3304, 0.166, 0.5535], ["Si", 0.5026, 0.4988, 0.5545], ["Si", 0.6685, 0.8365, 0.5545], ["Si", 0.4993, 0.0006, 0.5547], ["Si", 0.6682, 0.336, 0.5549], ["Si", 0.8327, 0.6671, 0.5419], ["Si", 0.8363, 0.1744, 0.5553], ["C", 0.1711, 0.6718, 0.5411], ["C", 0.332, 0.0002, 0.5408], ["C", 0.1636, 0.1667, 0.5411], ["C", 0.3369, 0.4993, 0.5406], ["C", 0.5026, 0.836, 0.5409], ["C", 0.5008, 0.3332, 0.5411], ["C", 0.6652, 0.6675, 0.5401], ["C", 0.8308, 0.0044, 0.5407], ["C", 0.6666, 0.1691, 0.5417], ["C", 0.8363, 0.5005, 0.5407], ["C", 0.9972, 0.8372, 0.5384], ["C", 0.004, 0.3396, 0.5418], ["Si", 0.168, 0.6672, 0.5027], ["Si", 0.3338, 0.0001, 0.5026], ["Si", 0.1659, 0.1673, 0.5028], ["Si", 0.3334, 0.499, 0.5026], ["Si", 0.5007, 0.8346, 0.5027], ["Si", 0.4995, 0.3326, 0.5029], ["Si", 0.6647, 0.6669, 0.5014], ["Si", 0.8326, 0.0017, 0.5028], ["Si", 0.6662, 0.1665, 0.5032], ["Si", 0.8338, 0.4981, 0.5016], ["Si", 0.0008, 0.8355, 0.5006], ["Si", 0.0012, 0.3344, 0.5033], ["C", 0.1667, 0.5, 0.4897], ["C", 0.3333, 0.8333, 0.4897], ["C", 0.1667, 1.0, 0.4897], ["C", 0.3333, 0.3333, 0.4897], ["C", 0.5, 0.6667, 0.4897], ["C", 0.5, 0.1667, 0.4897], ["C", 0.6667, 0.5, 0.4897], ["C", 0.8333, 0.8333, 0.4897], ["C", 0.6667, 1.0, 0.4897], ["C", 0.8333, 0.3333, 0.4897], ["C", 0.0, 0.6667, 0.4897], ["C", 0.0, 0.1667, 0.4897], ["Si", 0.1667, 0.5, 0.4515], ["Si", 0.3333, 0.8333, 0.4515], ["Si", 0.1667, 1.0, 0.4515], ["Si", 0.3333, 0.3333, 0.4515], ["Si", 0.5, 0.6667, 0.4515], ["Si", 0.5, 0.1667, 0.4515], ["Si", 0.6667, 0.5, 0.4515], ["Si", 0.8333, 0.8333, 0.4515], ["Si", 0.6667, 1.0, 0.4515], ["Si", 0.8333, 0.3333, 0.4515], ["Si", 0.0, 0.6667, 0.4515], ["Si", 0.0, 0.1667, 0.4515], ["C", 0.1667, 0.6667, 0.4387], ["C", 0.3333, 0.0, 0.4387], ["C", 0.1667, 0.1667, 0.4387], ["C", 0.3333, 0.5, 0.4387], ["C", 0.5, 0.8333, 0.4387], ["C", 0.5, 0.3333, 0.4387], ["C", 0.6667, 0.6667, 0.4387], ["C", 0.8333, 0.0, 0.4387], ["C", 0.6667, 0.1667, 0.4387], ["C", 0.8333, 0.5, 0.4387], ["C", 0.0, 0.8333, 0.4387], ["C", 0.0, 0.3333, 0.4387], ["Si", 0.1667, 0.6667, 0.4006], ["Si", 0.3333, 0.0, 0.4006], ["Si", 0.1667, 0.1667, 0.4006], ["Si", 0.3333, 0.5, 0.4006], ["Si", 0.5, 0.8333, 0.4006], ["Si", 0.5, 0.3333, 0.4006], ["Si", 0.6667, 0.6667, 0.4006], ["Si", 0.8333, 0.0, 0.4006], ["Si", 0.6667, 0.1667, 0.4006], ["Si", 0.8333, 0.5, 0.4006], ["Si", 0.0, 0.8333, 0.4006], ["Si", 0.0, 0.3333, 0.4006], ["C", 1.0, 0.5, 0.388], ["C", 0.1667, 0.8333, 0.388], ["C", 0.0, 0.0, 0.388], ["C", 0.1667, 0.3333, 0.388], ["C", 0.3333, 0.6667, 0.388], ["C", 0.3333, 0.1667, 0.388], ["C", 0.5, 0.5, 0.388], ["C", 0.6667, 0.8333, 0.388], ["C", 0.5, 1.0, 0.388], ["C", 0.6667, 0.3333, 0.388], ["C", 0.8333, 0.6667, 0.388], ["C", 0.8333, 0.1667, 0.388], ["Si", 1.0, 0.5, 0.3498], ["Si", 0.1667, 0.8333, 0.3498], ["Si", 0.0, 0.0, 0.3498], ["Si", 0.1667, 0.3333, 0.3498], ["Si", 0.3333, 0.6667, 0.3498], ["Si", 0.3333, 0.1667, 0.3498], ["Si", 0.5, 0.5, 0.3498], ["Si", 0.6667, 0.8333, 0.3498], ["Si", 0.5, 1.0, 0.3498], ["Si", 0.6667, 0.3333, 0.3498], ["Si", 0.8333, 0.6667, 0.3498], ["Si", 0.8333, 0.1667, 0.3498], ["C", 0.1667, 0.6667, 0.3371], ["C", 0.3333, 0.0, 0.3371], ["C", 0.1667, 0.1667, 0.3371], ["C", 0.3333, 0.5, 0.3371], ["C", 0.5, 0.8333, 0.3371], ["C", 0.5, 0.3333, 0.3371], ["C", 0.6667, 0.6667, 0.3371], ["C", 0.8333, 0.0, 0.3371], ["C", 0.6667, 0.1667, 0.3371], ["C", 0.8333, 0.5, 0.3371], ["C", 0.0, 0.8333, 0.3371], ["C", 0.0, 0.3333, 0.3371], ["H", 0.1667, 0.6667, 0.3155], ["H", 0.3333, 0.0, 0.3155], ["H", 0.1667, 0.1667, 0.3155], ["H", 0.3333, 0.5, 0.3155], ["H", 0.5, 0.8333, 0.3155], ["H", 0.5, 0.3333, 0.3155], ["H", 0.6667, 0.6667, 0.3155], ["H", 0.8333, 0.0, 0.3155], ["H", 0.6667, 0.1667, 0.3155], ["H", 0.8333, 0.5, 0.3155], ["H", 0.0, 0.8333, 0.3155], ["H", 0.0, 0.3333, 0.3155], ["Si", 0.0007, 0.5001, 0.9997], ["Si", 0.1651, 0.8337, 0.0098], ["Si", 0.9994, 0.0017, 0.9992], ["Si", 0.1694, 0.3382, 0.999], ["Si", 0.3375, 0.6724, 0.9997], ["Si", 0.3296, 0.1697, 0.9995], ["Si", 0.504, 0.511, 0.9988], ["Si", 0.6668, 0.8451, 0.9987], ["Si", 0.4916, 0.9969, 0.9995], ["Si", 0.6614, 0.3305, 0.9979], ["Si", 0.8348, 0.6667, 0.9982], ["Si", 0.8347, 0.1714, 0.999], ["C", 0.1671, 0.6668, 0.0132], ["C", 0.3311, 0.0037, 0.0137], ["C", 0.1648, 0.169, 0.0123], ["C", 0.3349, 0.5046, 0.0124], ["C", 0.4987, 0.8366, 0.0132], ["C", 0.4989, 0.3372, 0.0115], ["C", 0.6718, 0.6753, 0.0114], ["C", 0.8357, 0.0054, 0.0123], ["C", 0.6628, 0.1653, 0.0115], ["C", 0.8314, 0.4985, 0.0114], ["C", 0.9976, 0.8335, 0.013], ["C", 0.0017, 0.3361, 0.0125], ["Si", 0.1668, 0.6653, 0.0518], ["Si", 0.3343, 0.0019, 0.052], ["Si", 0.1662, 0.1678, 0.0504], ["Si", 0.3341, 0.5007, 0.0504], ["Si", 0.5005, 0.8339, 0.0508], ["Si", 0.5, 0.3346, 0.0501], ["Si", 0.6674, 0.6681, 0.05], ["Si", 0.8337, 0.0014, 0.0504], ["Si", 0.6663, 0.1664, 0.0501], ["Si", 0.832, 0.4988, 0.0501], ["Si", 0.9981, 0.8333, 0.0517], ["Si", 0.9999, 0.3332, 0.0505], ["C", 0.1667, 0.5, 0.0634], ["C", 0.3333, 0.8333, 0.0634], ["C", 0.1667, 1.0, 0.0634], ["C", 0.3333, 0.3333, 0.0634], ["C", 0.5, 0.6667, 0.0634], ["C", 0.5, 0.1667, 0.0634], ["C", 0.6667, 0.5, 0.0634], ["C", 0.8333, 0.8333, 0.0634], ["C", 0.6667, 1.0, 0.0634], ["C", 0.8333, 0.3333, 0.0634], ["C", 0.0, 0.6667, 0.0634], ["C", 0.0, 0.1667, 0.0634], ["Si", 0.1667, 0.5, 0.1016], ["Si", 0.3333, 0.8333, 0.1016], ["Si", 0.1667, 1.0, 0.1016], ["Si", 0.3333, 0.3333, 0.1016], ["Si", 0.5, 0.6667, 0.1016], ["Si", 0.5, 0.1667, 0.1016], ["Si", 0.6667, 0.5, 0.1016], ["Si", 0.8333, 0.8333, 0.1016], ["Si", 0.6667, 1.0, 0.1016], ["Si", 0.8333, 0.3333, 0.1016], ["Si", 0.0, 0.6667, 0.1016], ["Si", 0.0, 0.1667, 0.1016], ["C", 0.1667, 0.6667, 0.1144], ["C", 0.3333, 0.0, 0.1144], ["C", 0.1667, 0.1667, 0.1144], ["C", 0.3333, 0.5, 0.1144], ["C", 0.5, 0.8333, 0.1144], ["C", 0.5, 0.3333, 0.1144], ["C", 0.6667, 0.6667, 0.1144], ["C", 0.8333, 0.0, 0.1144], ["C", 0.6667, 0.1667, 0.1144], ["C", 0.8333, 0.5, 0.1144], ["C", 0.0, 0.8333, 0.1144], ["C", 0.0, 0.3333, 0.1144], ["Si", 0.1667, 0.6667, 0.1525], ["Si", 0.3333, 0.0, 0.1525], ["Si", 0.1667, 0.1667, 0.1525], ["Si", 0.3333, 0.5, 0.1525], ["Si", 0.5, 0.8333, 0.1525], ["Si", 0.5, 0.3333, 0.1525], ["Si", 0.6667, 0.6667, 0.1525], ["Si", 0.8333, 0.0, 0.1525], ["Si", 0.6667, 0.1667, 0.1525], ["Si", 0.8333, 0.5, 0.1525], ["Si", 0.0, 0.8333, 0.1525], ["Si", 0.0, 0.3333, 0.1525], ["C", 1.0, 0.5, 0.165], ["C", 0.1667, 0.8333, 0.165], ["C", 0.0, 0.0, 0.165], ["C", 0.1667, 0.3333, 0.165], ["C", 0.3333, 0.6667, 0.165], ["C", 0.3333, 0.1667, 0.165], ["C", 0.5, 0.5, 0.165], ["C", 0.6667, 0.8333, 0.165], ["C", 0.5, 1.0, 0.165], ["C", 0.6667, 0.3333, 0.165], ["C", 0.8333, 0.6667, 0.165], ["C", 0.8333, 0.1667, 0.165], ["Si", 1.0, 0.5, 0.2033], ["Si", 0.1667, 0.8333, 0.2033], ["Si", 0.0, 0.0, 0.2033], ["Si", 0.1667, 0.3333, 0.2033], ["Si", 0.3333, 0.6667, 0.2033], ["Si", 0.3333, 0.1667, 0.2033], ["Si", 0.5, 0.5, 0.2033], ["Si", 0.6667, 0.8333, 0.2033], ["Si", 0.5, 1.0, 0.2033], ["Si", 0.6667, 0.3333, 0.2033], ["Si", 0.8333, 0.6667, 0.2033], ["Si", 0.8333, 0.1667, 0.2033], ["C", 0.1667, 0.6667, 0.216], ["C", 0.3333, 0.0, 0.216], ["C", 0.1667, 0.1667, 0.216], ["C", 0.3333, 0.5, 0.216], ["C", 0.5, 0.8333, 0.216], ["C", 0.5, 0.3333, 0.216], ["C", 0.6667, 0.6667, 0.216], ["C", 0.8333, 0.0, 0.216], ["C", 0.6667, 0.1667, 0.216], ["C", 0.8333, 0.5, 0.216], ["C", 0.0, 0.8333, 0.216], ["C", 0.0, 0.3333, 0.216], ["H", 0.1667, 0.6667, 0.2376], ["H", 0.3333, 0.0, 0.2376], ["H", 0.1667, 0.1667, 0.2376], ["H", 0.3333, 0.5, 0.2376], ["H", 0.5, 0.8333, 0.2376], ["H", 0.5, 0.3333, 0.2376], ["H", 0.6667, 0.6667, 0.2376], ["H", 0.8333, 0.0, 0.2376], ["H", 0.6667, 0.1667, 0.2376], ["H", 0.8333, 0.5, 0.2376], ["H", 0.0, 0.8333, 0.2376], ["H", 0.0, 0.3333, 0.2376], ["Nd", 0.4273, 0.3436, 0.936], ["O", 0.4897, 0.9955, 0.588], ["Ba", 0.0039, 0.1446, 0.9316], ["O", 0.3695, 0.3046, 0.6439], ["Ba", 0.7317, 0.002, 0.6228], ["O", 0.1771, 0.3461, 0.966], ["Nd", 0.9293, 0.3916, 0.627], ["O", 0.0086, 0.9359, 0.6492], ["O", 0.704, 0.2494, 0.8377], ["O", 0.6409, 0.5246, 0.7136], ["O", 0.0313, 0.2148, 0.851], ["O", 0.0742, 0.6495, 0.913], ["Ba", 0.1354, 0.2083, 0.6824], ["O", 0.3242, 0.1604, 0.5862], ["Ba", 0.8059, 0.1684, 0.7201], ["O", 0.536, 0.0481, 0.7094], ["O", 0.5235, 0.509, 0.5871], ["O", 0.1374, 0.9768, 0.8406], ["Nd", 0.1007, 0.8043, 0.6666], ["O", 0.9028, 0.6106, 0.6491], ["Nd", 0.0447, 0.0373, 0.7446], ["Nd", 0.202, 0.5338, 0.9353], ["O", 0.1219, 0.3209, 0.7271], ["Ba", 0.4182, 0.435, 0.7429], ["O", 0.794, 0.6091, 0.8517], ["Nd", 0.1299, 0.1363, 0.6163], ["Nd", 0.2642, 0.7816, 0.6092], ["Ba", 0.8785, 0.4871, 0.8162], ["O", 0.4302, 0.3765, 0.8482], ["O", 0.6827, 0.3525, 0.5875], ["O", 0.1231, 0.8339, 0.584], ["Nd", 0.5026, 0.1925, 0.6176], ["O", 0.8586, 0.3755, 0.7657], ["O", 0.7348, 0.9907, 0.9058], ["O", 0.8383, 0.1826, 0.9661], ["O", 0.696, 0.2374, 0.6454], ["Ba", 0.2106, 0.4914, 0.8483], ["O", 0.246, 0.37, 0.908], ["O", 0.9955, 0.8622, 0.7791], ["O", 0.1854, 0.2158, 0.7839], ["O", 0.855, 0.6714, 0.9655], ["Nd", 0.3414, 0.9935, 0.7339], ["O", 0.3498, 0.6584, 0.5856], ["Ba", 0.5546, 0.2991, 0.6837], ["Nd", 0.6425, 0.0851, 0.9373], ["O", 0.009, 0.2378, 0.642], ["O", 0.4135, 0.02, 0.7786], ["O", 0.3199, 0.157, 0.9669], ["Nd", 0.6225, 0.364, 0.8739], ["Nd", 0.8426, 0.4834, 0.9348], ["Ba", 0.829, 0.5983, 0.7504], ["O", 0.7691, 0.284, 0.9025], ["Ba", 0.1995, 0.8188, 0.8048], ["Nd", 0.0178, 0.7597, 0.8741], ["Nd", 0.0741, 0.3667, 0.77], ["O", 0.5681, 0.7235, 0.6496], ["O", 0.1079, 0.8403, 0.7132], ["O", 0.672, 0.822, 0.5866], ["O", 0.3317, 0.6809, 0.9672], ["O", 0.6532, 0.3215, 0.9647], ["O", 0.6085, 0.5057, 0.7842], ["Ba", 0.1752, 0.8994, 0.9443], ["O", 0.1031, 0.6553, 0.847], ["Ba", 0.7663, 0.7512, 0.6817], ["O", 0.227, 0.6234, 0.6447], ["O", 0.6617, 0.8738, 0.9669], ["O", 0.9744, 0.979, 0.5854], ["O", 0.6583, 0.5031, 0.9126], ["O", 0.5113, 0.5297, 0.9662], ["O", 0.3272, 0.1892, 0.7218], ["Ba", 0.6222, 0.6529, 0.8253], ["O", 0.0191, 0.5087, 0.967], ["O", 0.8877, 0.9932, 0.7096], ["Ba", 0.42, 0.2496, 0.8037], ["O", 0.0005, 0.9835, 0.9669], ["Nd", 0.9886, 0.0327, 0.8124], ["Ba", 0.7226, 0.759, 0.9316], ["Ba", 0.4298, 0.8118, 0.6756], ["O", 0.3415, 0.9518, 0.6458], ["O", 0.1884, 0.555, 0.7997], ["Ba", 0.6738, 0.0934, 0.793], ["O", 0.7493, 0.9558, 0.8287], ["O", 0.4215, 0.1952, 0.8989], ["O", 0.4573, 0.9855, 0.9674], ["O", 0.0119, 0.5303, 0.5875], ["O", 0.0727, 0.9674, 0.9027], ["O", 0.8438, 0.1878, 0.5878], ["Ba", 0.8301, 0.6952, 0.6054], ["Nd", 0.7925, 0.1221, 0.866], ["O", 0.8912, 0.1004, 0.7692], ["Nd", 0.3894, 0.5272, 0.6217], ["Nd", 0.2233, 0.1708, 0.8743], ["O", 0.184, 0.3424, 0.588]]}, "structure_after_r2scan": {"lattice_angstrom": [[9.228, 5.328, 0.0], [-9.228, 5.328, 0.0], [0.0, 0.0, 49.547]], "sites_fractional": [["Si", 0.0058, 0.5048, 0.5545], ["Si", 0.1645, 0.8357, 0.5533], ["Si", 0.9946, 0.9992, 0.5527], ["Si", 0.1707, 0.3371, 0.555], ["Si", 0.3405, 0.6652, 0.5539], ["Si", 0.3287, 0.1658, 0.5536], ["Si", 0.5059, 0.4982, 0.554], ["Si", 0.6692, 0.8341, 0.5537], ["Si", 0.4984, 0.9973, 0.5547], ["Si", 0.6645, 0.3288, 0.5554], ["Si", 0.8328, 0.6652, 0.543], ["Si", 0.8349, 0.1695, 0.5548], ["C", 0.1714, 0.6696, 0.5415], ["C", 0.3326, 0.0003, 0.541], ["C", 0.1635, 0.1665, 0.5408], ["C", 0.3381, 0.4992, 0.541], ["C", 0.5021, 0.8335, 0.541], ["C", 0.5004, 0.3307, 0.5412], ["C", 0.6666, 0.6666, 0.5394], ["C", 0.832, 0.0021, 0.5404], ["C", 0.6662, 0.1653, 0.5415], ["C", 0.8336, 0.4972, 0.5413], ["C", 0.9993, 0.8343, 0.5392], ["C", 0.0027, 0.3368, 0.5417], ["Si", 0.1685, 0.6671, 0.503], ["Si", 0.3338, 0.0, 0.5028], ["Si", 0.1658, 0.1673, 0.5028], ["Si", 0.3338, 0.4991, 0.5029], ["Si", 0.5005, 0.834, 0.5029], ["Si", 0.4994, 0.3319, 0.503], ["Si", 0.6653, 0.6668, 0.5012], ["Si", 0.8328, 0.0013, 0.5026], ["Si", 0.6657, 0.1657, 0.5032], ["Si", 0.833, 0.4977, 0.5017], ["Si", 0.0009, 0.8348, 0.501], ["Si", 0.0011, 0.334, 0.5032], ["C", 0.1667, 0.5, 0.4897], ["C", 0.3333, 0.8333, 0.4897], ["C", 0.1667, 1.0, 0.4897], ["C", 0.3333, 0.3333, 0.4897], ["C", 0.5, 0.6667, 0.4897], ["C", 0.5, 0.1667, 0.4897], ["C", 0.6667, 0.5, 0.4897], ["C", 0.8333, 0.8333, 0.4897], ["C", 0.6667, 1.0, 0.4897], ["C", 0.8333, 0.3333, 0.4897], ["C", 0.0, 0.6667, 0.4897], ["C", 0.0, 0.1667, 0.4897], ["Si", 0.1667, 0.5, 0.4515], ["Si", 0.3333, 0.8333, 0.4515], ["Si", 0.1667, 1.0, 0.4515], ["Si", 0.3333, 0.3333, 0.4515], ["Si", 0.5, 0.6667, 0.4515], ["Si", 0.5, 0.1667, 0.4515], ["Si", 0.6667, 0.5, 0.4515], ["Si", 0.8333, 0.8333, 0.4515], ["Si", 0.6667, 1.0, 0.4515], ["Si", 0.8333, 0.3333, 0.4515], ["Si", 0.0, 0.6667, 0.4515], ["Si", 0.0, 0.1667, 0.4515], ["C", 0.1667, 0.6667, 0.4387], ["C", 0.3333, 0.0, 0.4387], ["C", 0.1667, 0.1667, 0.4387], ["C", 0.3333, 0.5, 0.4387], ["C", 0.5, 0.8333, 0.4387], ["C", 0.5, 0.3333, 0.4387], ["C", 0.6667, 0.6667, 0.4387], ["C", 0.8333, 0.0, 0.4387], ["C", 0.6667, 0.1667, 0.4387], ["C", 0.8333, 0.5, 0.4387], ["C", 0.0, 0.8333, 0.4387], ["C", 0.0, 0.3333, 0.4387], ["Si", 0.1667, 0.6667, 0.4006], ["Si", 0.3333, 0.0, 0.4006], ["Si", 0.1667, 0.1667, 0.4006], ["Si", 0.3333, 0.5, 0.4006], ["Si", 0.5, 0.8333, 0.4006], ["Si", 0.5, 0.3333, 0.4006], ["Si", 0.6667, 0.6667, 0.4006], ["Si", 0.8333, 0.0, 0.4006], ["Si", 0.6667, 0.1667, 0.4006], ["Si", 0.8333, 0.5, 0.4006], ["Si", 0.0, 0.8333, 0.4006], ["Si", 0.0, 0.3333, 0.4006], ["C", 1.0, 0.5, 0.388], ["C", 0.1667, 0.8333, 0.388], ["C", 0.0, 0.0, 0.388], ["C", 0.1667, 0.3333, 0.388], ["C", 0.3333, 0.6667, 0.388], ["C", 0.3333, 0.1667, 0.388], ["C", 0.5, 0.5, 0.388], ["C", 0.6667, 0.8333, 0.388], ["C", 0.5, 1.0, 0.388], ["C", 0.6667, 0.3333, 0.388], ["C", 0.8333, 0.6667, 0.388], ["C", 0.8333, 0.1667, 0.388], ["Si", 1.0, 0.5, 0.3498], ["Si", 0.1667, 0.8333, 0.3498], ["Si", 0.0, 0.0, 0.3498], ["Si", 0.1667, 0.3333, 0.3498], ["Si", 0.3333, 0.6667, 0.3498], ["Si", 0.3333, 0.1667, 0.3498], ["Si", 0.5, 0.5, 0.3498], ["Si", 0.6667, 0.8333, 0.3498], ["Si", 0.5, 1.0, 0.3498], ["Si", 0.6667, 0.3333, 0.3498], ["Si", 0.8333, 0.6667, 0.3498], ["Si", 0.8333, 0.1667, 0.3498], ["C", 0.1667, 0.6667, 0.3371], ["C", 0.3333, 0.0, 0.3371], ["C", 0.1667, 0.1667, 0.3371], ["C", 0.3333, 0.5, 0.3371], ["C", 0.5, 0.8333, 0.3371], ["C", 0.5, 0.3333, 0.3371], ["C", 0.6667, 0.6667, 0.3371], ["C", 0.8333, 0.0, 0.3371], ["C", 0.6667, 0.1667, 0.3371], ["C", 0.8333, 0.5, 0.3371], ["C", 0.0, 0.8333, 0.3371], ["C", 0.0, 0.3333, 0.3371], ["H", 0.1667, 0.6667, 0.3155], ["H", 0.3333, 0.0, 0.3155], ["H", 0.1667, 0.1667, 0.3155], ["H", 0.3333, 0.5, 0.3155], ["H", 0.5, 0.8333, 0.3155], ["H", 0.5, 0.3333, 0.3155], ["H", 0.6667, 0.6667, 0.3155], ["H", 0.8333, 0.0, 0.3155], ["H", 0.6667, 0.1667, 0.3155], ["H", 0.8333, 0.5, 0.3155], ["H", 0.0, 0.8333, 0.3155], ["H", 0.0, 0.3333, 0.3155], ["Si", 0.9994, 0.4966, 0.0], ["Si", 0.1648, 0.8317, 0.0099], ["Si", 0.9982, 0.9974, 0.9995], ["Si", 0.1664, 0.3335, 0.9993], ["Si", 0.3365, 0.6698, 0.9993], ["Si", 0.3275, 0.1663, 0.9993], ["Si", 0.5011, 0.5056, 0.9981], ["Si", 0.6662, 0.8422, 0.9985], ["Si", 0.4913, 0.9946, 0.9995], ["Si", 0.6595, 0.3266, 0.9982], ["Si", 0.8343, 0.662, 0.998], ["Si", 0.8345, 0.1688, 0.9991], ["C", 0.1664, 0.6647, 0.013], ["C", 0.3307, 0.0015, 0.0136], ["C", 0.1635, 0.1657, 0.0125], ["C", 0.3333, 0.5015, 0.012], ["C", 0.4981, 0.8336, 0.0129], ["C", 0.4973, 0.334, 0.0114], ["C", 0.6699, 0.6715, 0.0106], ["C", 0.8346, 0.0024, 0.0123], ["C", 0.6626, 0.1627, 0.0116], ["C", 0.8301, 0.4949, 0.0116], ["C", 0.9965, 0.8298, 0.0131], ["C", 0.0003, 0.3331, 0.0128], ["Si", 0.1667, 0.6651, 0.0518], ["Si", 0.3341, 0.0015, 0.0519], ["Si", 0.166, 0.1672, 0.0504], ["Si", 0.334, 0.5003, 0.0502], ["Si", 0.5004, 0.8333, 0.0506], ["Si", 0.4994, 0.334, 0.0499], ["Si", 0.6671, 0.6674, 0.0496], ["Si", 0.8336, 0.001, 0.0503], ["Si", 0.6663, 0.1657, 0.0501], ["Si", 0.8316, 0.4981, 0.0501], ["Si", 0.998, 0.8326, 0.0517], ["Si", 0.9995, 0.3325, 0.0506], ["C", 0.1667, 0.5, 0.0634], ["C", 0.3333, 0.8333, 0.0634], ["C", 0.1667, 1.0, 0.0634], ["C", 0.3333, 0.3333, 0.0634], ["C", 0.5, 0.6667, 0.0634], ["C", 0.5, 0.1667, 0.0634], ["C", 0.6667, 0.5, 0.0634], ["C", 0.8333, 0.8333, 0.0634], ["C", 0.6667, 1.0, 0.0634], ["C", 0.8333, 0.3333, 0.0634], ["C", 0.0, 0.6667, 0.0634], ["C", 0.0, 0.1667, 0.0634], ["Si", 0.1667, 0.5, 0.1016], ["Si", 0.3333, 0.8333, 0.1016], ["Si", 0.1667, 1.0, 0.1016], ["Si", 0.3333, 0.3333, 0.1016], ["Si", 0.5, 0.6667, 0.1016], ["Si", 0.5, 0.1667, 0.1016], ["Si", 0.6667, 0.5, 0.1016], ["Si", 0.8333, 0.8333, 0.1016], ["Si", 0.6667, 1.0, 0.1016], ["Si", 0.8333, 0.3333, 0.1016], ["Si", 0.0, 0.6667, 0.1016], ["Si", 0.0, 0.1667, 0.1016], ["C", 0.1667, 0.6667, 0.1144], ["C", 0.3333, 0.0, 0.1144], ["C", 0.1667, 0.1667, 0.1144], ["C", 0.3333, 0.5, 0.1144], ["C", 0.5, 0.8333, 0.1144], ["C", 0.5, 0.3333, 0.1144], ["C", 0.6667, 0.6667, 0.1144], ["C", 0.8333, 0.0, 0.1144], ["C", 0.6667, 0.1667, 0.1144], ["C", 0.8333, 0.5, 0.1144], ["C", 0.0, 0.8333, 0.1144], ["C", 0.0, 0.3333, 0.1144], ["Si", 0.1667, 0.6667, 0.1525], ["Si", 0.3333, 0.0, 0.1525], ["Si", 0.1667, 0.1667, 0.1525], ["Si", 0.3333, 0.5, 0.1525], ["Si", 0.5, 0.8333, 0.1525], ["Si", 0.5, 0.3333, 0.1525], ["Si", 0.6667, 0.6667, 0.1525], ["Si", 0.8333, 0.0, 0.1525], ["Si", 0.6667, 0.1667, 0.1525], ["Si", 0.8333, 0.5, 0.1525], ["Si", 0.0, 0.8333, 0.1525], ["Si", 0.0, 0.3333, 0.1525], ["C", 1.0, 0.5, 0.165], ["C", 0.1667, 0.8333, 0.165], ["C", 0.0, 0.0, 0.165], ["C", 0.1667, 0.3333, 0.165], ["C", 0.3333, 0.6667, 0.165], ["C", 0.3333, 0.1667, 0.165], ["C", 0.5, 0.5, 0.165], ["C", 0.6667, 0.8333, 0.165], ["C", 0.5, 1.0, 0.165], ["C", 0.6667, 0.3333, 0.165], ["C", 0.8333, 0.6667, 0.165], ["C", 0.8333, 0.1667, 0.165], ["Si", 1.0, 0.5, 0.2033], ["Si", 0.1667, 0.8333, 0.2033], ["Si", 0.0, 0.0, 0.2033], ["Si", 0.1667, 0.3333, 0.2033], ["Si", 0.3333, 0.6667, 0.2033], ["Si", 0.3333, 0.1667, 0.2033], ["Si", 0.5, 0.5, 0.2033], ["Si", 0.6667, 0.8333, 0.2033], ["Si", 0.5, 1.0, 0.2033], ["Si", 0.6667, 0.3333, 0.2033], ["Si", 0.8333, 0.6667, 0.2033], ["Si", 0.8333, 0.1667, 0.2033], ["C", 0.1667, 0.6667, 0.216], ["C", 0.3333, 0.0, 0.216], ["C", 0.1667, 0.1667, 0.216], ["C", 0.3333, 0.5, 0.216], ["C", 0.5, 0.8333, 0.216], ["C", 0.5, 0.3333, 0.216], ["C", 0.6667, 0.6667, 0.216], ["C", 0.8333, 0.0, 0.216], ["C", 0.6667, 0.1667, 0.216], ["C", 0.8333, 0.5, 0.216], ["C", 0.0, 0.8333, 0.216], ["C", 0.0, 0.3333, 0.216], ["H", 0.1667, 0.6667, 0.2376], ["H", 0.3333, 0.0, 0.2376], ["H", 0.1667, 0.1667, 0.2376], ["H", 0.3333, 0.5, 0.2376], ["H", 0.5, 0.8333, 0.2376], ["H", 0.5, 0.3333, 0.2376], ["H", 0.6667, 0.6667, 0.2376], ["H", 0.8333, 0.0, 0.2376], ["H", 0.6667, 0.1667, 0.2376], ["H", 0.8333, 0.5, 0.2376], ["H", 0.0, 0.8333, 0.2376], ["H", 0.0, 0.3333, 0.2376], ["Nd", 0.4296, 0.3286, 0.9357], ["O", 0.4886, 0.9896, 0.5879], ["Ba", 0.0056, 0.1286, 0.932], ["O", 0.3432, 0.2771, 0.6434], ["Ba", 0.6967, 0.9766, 0.6217], ["O", 0.1685, 0.3349, 0.9663], ["Nd", 0.8844, 0.3557, 0.6217], ["O", 0.009, 0.9485, 0.65], ["O", 0.6983, 0.2028, 0.8418], ["O", 0.6369, 0.5031, 0.7152], ["O", 0.0327, 0.1799, 0.8535], ["O", 0.065, 0.6239, 0.9144], ["Ba", 0.1068, 0.2134, 0.681], ["O", 0.316, 0.1656, 0.5863], ["Ba", 0.7838, 0.1301, 0.726], ["O", 0.5196, 0.0067, 0.7104], ["O", 0.5362, 0.5097, 0.5861], ["O", 0.139, 0.9484, 0.8418], ["Nd", 0.1189, 0.8397, 0.6673], ["O", 0.9829, 0.641, 0.6424], ["Nd", 0.0512, 0.0164, 0.7457], ["Nd", 0.1953, 0.5158, 0.9375], ["O", 0.1225, 0.3038, 0.7308], ["Ba", 0.4092, 0.4103, 0.7451], ["O", 0.7999, 0.5663, 0.8545], ["Nd", 0.1167, 0.1459, 0.6154], ["Nd", 0.2141, 0.7178, 0.6125], ["Ba", 0.8838, 0.4418, 0.8207], ["O", 0.432, 0.3347, 0.8495], ["O", 0.6718, 0.327, 0.5884], ["O", 0.1373, 0.8356, 0.5854], ["Nd", 0.4735, 0.1565, 0.6159], ["O", 0.8388, 0.3238, 0.7698], ["O", 0.7219, 0.9576, 0.9065], ["O", 0.841, 0.1801, 0.966], ["O", 0.668, 0.2419, 0.6455], ["Ba", 0.213, 0.4541, 0.8514], ["O", 0.2482, 0.3501, 0.9085], ["O", 0.9992, 0.8405, 0.7803], ["O", 0.1765, 0.1873, 0.787], ["O", 0.8556, 0.6598, 0.9653], ["Nd", 0.335, 0.961, 0.7364], ["O", 0.3493, 0.6574, 0.5869], ["Ba", 0.5271, 0.2686, 0.6842], ["Nd", 0.6466, 0.0633, 0.939], ["O", 0.9693, 0.2168, 0.6412], ["O", 0.4079, 0.9751, 0.7804], ["O", 0.3145, 0.1507, 0.9667], ["Nd", 0.6205, 0.3228, 0.8769], ["Nd", 0.8358, 0.4605, 0.9363], ["Ba", 0.8161, 0.5593, 0.7541], ["O", 0.767, 0.2583, 0.9052], ["Ba", 0.1913, 0.781, 0.807], ["Nd", 0.0191, 0.7264, 0.8763], ["Nd", 0.0566, 0.3189, 0.773], ["O", 0.5875, 0.7064, 0.6497], ["O", 0.1084, 0.8354, 0.7153], ["O", 0.6759, 0.8188, 0.5858], ["O", 0.3305, 0.6777, 0.9666], ["O", 0.6487, 0.3142, 0.9651], ["O", 0.6023, 0.4735, 0.7865], ["Ba", 0.1747, 0.8832, 0.9457], ["O", 0.1195, 0.631, 0.8506], ["Ba", 0.7747, 0.7423, 0.6847], ["O", 0.2585, 0.5839, 0.6451], ["O", 0.6637, 0.8714, 0.9664], ["O", 0.9792, 0.9795, 0.5852], ["O", 0.6563, 0.478, 0.9126], ["O", 0.5053, 0.5174, 0.9653], ["O", 0.3171, 0.1567, 0.7294], ["Ba", 0.6271, 0.6135, 0.83], ["O", 0.0177, 0.5019, 0.9673], ["O", 0.8892, 0.9792, 0.7117], ["Ba", 0.4146, 0.2133, 0.8045], ["O", 0.9975, 0.973, 0.9674], ["Nd", 0.989, 0.9997, 0.8139], ["Ba", 0.7153, 0.7357, 0.9329], ["Ba", 0.4231, 0.7716, 0.6754], ["O", 0.3339, 0.9178, 0.6452], ["O", 0.1583, 0.5068, 0.8022], ["Ba", 0.6649, 0.0472, 0.7974], ["O", 0.7528, 0.9186, 0.8323], ["O", 0.417, 0.1661, 0.9011], ["O", 0.4578, 0.9835, 0.9674], ["O", 0.0073, 0.522, 0.5874], ["O", 0.0724, 0.9393, 0.903], ["O", 0.8392, 0.1764, 0.5876], ["Ba", 0.8507, 0.718, 0.6062], ["Nd", 0.7944, 0.0848, 0.8678], ["O", 0.8852, 0.0624, 0.7727], ["Nd", 0.4022, 0.5165, 0.6207], ["Nd", 0.2222, 0.135, 0.8754], ["O", 0.1826, 0.3449, 0.588]]}, "definitions": "The barrier for holes is the channel's valence edge less the insulator's, and that for electrons is the insulator's conduction edge less the channel's. By our own rule, the glass's valence edge passes over one filled level for every 20 anions, which in oxides usually puts it 0.2 to 0.7 eV under the highest, and with nitrogen can put it further. Its conduction edge passes over up to as many empty levels that are spread over fewer than ten atoms.", "run_times": ["r²SCAN and HSE06 on the channel's crystal in our DFT code (8 atoms): 8 s on 16 vCPUs (Intel Xeon).", "melt, quench and vibrations of the glass with PET-MAD, 6 runs (90 atoms): 1,084 to 1,585 s each on 4 vCPUs (AMD EPYC).", "r²SCAN relaxation of the glass in our DFT code, 6 runs (90 atoms): 203 to 936 s each on 16 vCPUs (AMD EPYC, Intel Xeon).", "levels of the glass in our DFT code, once with HSE06 and twice with dielectric-dependent PBE0, 6 runs (90 atoms): 260 to 542 s each on 16 vCPUs (AMD EPYC).", "melt and quench of the insulator on the channel with PET-MAD, 10 runs (261 atoms): 776 to 1,365 s each on 16 vCPUs (AMD EPYC, Intel Xeon).", "r²SCAN relaxation of the stack in our DFT code, 10 runs (357 atoms): 245 to 830 s each on 16 vCPUs (AMD EPYC, Intel Xeon)."]}